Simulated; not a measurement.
{"step": "H2O* + Cl* → HCl* + OH*", "face": "CoSi₂(110)", "about": "Part of a network of reactions for the thermal atomic layer deposition of CoSi2 on itself. The slab was cut from the crystal at rev-vdW-DF2's lattice (a = 5.349 Å), and is 7.6 Å thick, with its lowest 60% of atoms held and Co and Si outermost. In rev-vdW-DF2 its surface energy is 16% above that of the lowest face that was tried, (111), at chemical potentials midway between those of the film's equilibria with its two neighbouring solids. In rev-vdW-DF2's tests of this slab with Cl, CO and an adatom, a finer k-mesh than the energies' moved an energy of adsorption by up to 0.03 eV (1.8%), a wider cell (where the site was the same) by 0.02 eV (1.3%), and more held layers by 0.03 eV (1.8%), where the percentages are of those energies' mean size.", "method": "Plane-wave PAW DFT in our DFT code. rev-vdW-DF2 made the structures and vibrations, from starts that learned potentials proposed, and r²SCAN+rVV10, optB88-vdW and RPBE are single points on those structures. optB88-vdW is close kin to rev-vdW-DF2, so their agreement shows little, and RPBE has no dispersion, so it binds large fragments too weakly. A star marks what is adsorbed. Each fragment is alone in its cell on a clean face, where a film that grows is crowded and rough. Energies are electronic, with no zero-point energy unless they say so. The slab is Co30Si60, with its lowest 54 atoms held, in a cell of 1.21 nm² by 25 Å, with a dipole correction. Its k-mesh is 2×2 shifted for structures and 3×3 shifted for energies, which are extrapolated from a Gaussian smearing of 0.2 eV. Each energy had a search for lower electronic states. rev-vdW-DF2's also tested for a magnet, and the other methods have spin only where it found one. Wavenumbers are with the slab held still, so by the reduced mass the stretch of a bond to one of its atoms is too low, by up to about half where that atom is much the lighter. Reactants and products are each at their lowest found, and apart, from runs that aren't among those timed here. Atoms count as bonded within 1.22 times the sum of their covalent radii plus 0.1 Å, and hollows of different stacking aren't told apart.", "search": "The learned potential PET-MAD began 18 scans and 40 guesses with the bonds half made, and refined the lowest, which it also tried at 24 other places. Another learned potential climbed from 32 copies of the lowest tops. DFT tried 4 of the lowest paths, and a lower one may exist. Moves between sites and conformers are taken to be faster than the step. One calculator jumped between all these structures, which is the likely cause of any warning on its trajectory's energy.", "known_errors": ["Against 15 barriers of small molecules on Ru, Rh, Ir and NiAl, derived from measurements (three are those of functionals that match molecular beams, one of them RPBE), the mean absolute error was 0.41 eV (46% of the mean size) in rev-vdW-DF2, 0.50 (55%) in r²SCAN+rVV10, 0.35 (39%) in optB88-vdW and 0.16 (18%) in RPBE. On average rev-vdW-DF2 put the 7 from the gas 0.56 eV (77%) too low, the 5 splittings on the surface 0.29 eV (31%) too low and the 3 recombinations 0.28 eV (22%) too high. In rev-vdW-DF2, 29 differences between them of over 0.2 eV (0.87 on average) were 58% off, and 86% had the right sign. So rev-vdW-DF2 missed our pass mark (0.2 eV and 25%, with differences under 50% off and 85% right in sign). RPBE met it. Trends between faces are barely tested. No measured case had a halogen, a precursor or a large ligand, or was on Mo or a silicide.", "A random 162 steps were searched again on PET-MAD alone, about three times as hard and from another seed. In rev-vdW-DF2 its top was over 0.1 eV lower (about 14% of a typical barrier) in 24, and that much higher in 11. Only 10 of the lower ones were converged saddles that lead to the products, and those were at most 0.5 eV lower.", "As a test of the program alone, VASP made r²SCAN+rVV10 single points on the same structures for 1099 steps of smaller fragments without spin. Its barriers differed from our DFT code's by a mean 0.004 eV (0.6% of their mean size), and by at most 0.03."], "outcome": "The top is a saddle that was converged on DFT's forces, with a negative curvature along its mode. DFT relaxations from its two sides gave the structures before and after it. Those could stop at 0.05 eV/Å, so either may be a shelf and no true minimum.", "top_above_the_reactants_eV": {"rev-vdW-DF2": 0.33, "r²SCAN+rVV10": 0.46, "optB88-vdW": 0.32, "RPBE": 0.42, "range": "0.14 eV, 37% of their mean size (0.14 eV without RPBE)"}, "reaction_energy_eV": {"rev-vdW-DF2": 0.31, "r²SCAN+rVV10": 0.41, "optB88-vdW": 0.29, "RPBE": 0.37, "range": "0.12 eV, 35% of their mean size (0.12 eV without RPBE)", "signs": "agree"}, "rates": {"about": "By transition-state theory, at kT/h over the highest in free energy of the top and the two sides, with no tunnelling, diffusion or count of equivalent paths. Where two fragments meet, a constant is per site, and is to be multiplied by both coverages. The adsorbate's atoms vibrate harmonically on a rigid slab, with imaginary modes and those under 50 cm⁻¹ raised to that, which understates the entropy of what is loosely bound.", "°C": [200, 300, 400], "forward": {"rev-vdW-DF2_zero_point_change_to_the_top_eV": -0.09, "rev-vdW-DF2_prefactor_over_the_top_at_300_°C_per_s": "5.9e+11", "log10_rate_constant_per_s": {"rev-vdW-DF2": [9.2, 9.7, 10.0], "r²SCAN+rVV10": [7.9, 8.5, 9.0], "optB88-vdW": [9.4, 9.8, 10.1], "RPBE": [8.3, 8.9, 9.3], "range": [1.5, 1.3, 1.1], "range_without_RPBE": [1.5, 1.3, 1.1]}}, "backward": {"rev-vdW-DF2_zero_point_change_to_the_top_eV": 0.01, "rev-vdW-DF2_prefactor_over_the_top_at_300_°C_per_s": "5.3e+11", "log10_rate_constant_per_s": {"rev-vdW-DF2": [11.4, 11.4, 11.4], "r²SCAN+rVV10": [11.1, 11.1, 11.2], "optB88-vdW": [11.3, 11.3, 11.4], "RPBE": [11.0, 11.1, 11.1], "range": [0.4, 0.3, 0.3], "range_without_RPBE": [0.3, 0.3, 0.2]}}}, "in_rev-vdW-DF2": {"apart": {"H2O*": "O to 1 Co", "Cl*": "Cl to 1 Co and 1 Si", "HCl*": "Cl to 1 Co", "OH*": "O to 2 Si"}, "along_the_path": {"before": {"eV_against_the_top_on_the_structures_mesh": -0.19, "parting_O1–H2_Å": 1.06, "forming_H2–Cl4_Å": 1.81, "bonded": "O to 1 Si; Cl to 1 Co"}, "top": {"eV_against_the_top_on_the_structures_mesh": 0.0, "parting_O1–H2_Å": 1.88, "forming_H2–Cl4_Å": 1.32, "bonded": "O to 2 Si; Cl to 1 Co"}, "after": {"eV_against_the_top_on_the_structures_mesh": -0.03, "parting_O1–H2_Å": 2.29, "forming_H2–Cl4_Å": 1.3, "bonded": "O to 2 Si; Cl to 1 Co"}}, "at_the_top": {"bonds_to_the_slab_Å": {"O1–Si(s)": [1.82, 2.23], "Cl4–Co(s)": [2.5]}, "own_bonds_Å": {"O1–H3": 0.98, "H2–Cl4": 1.32}, "bader_charge_e": -0.77, "bader_charges_e": {"O1": -1.36, "H2": 0.35, "H3": 0.57, "Cl4": -0.32}, "work_function_eV": {"clean": 5.09, "with_it": 4.73}, "d_band_centre_of_the_bonded_atoms_when_clean_eV": -1.17, "largest_move_of_a_slab_atom_Å": 0.12, "wavenumbers_cm-1": "83i 70 92 118 174 404 458 563 664 792 2437 3539", "structure_Å": "O1 0.00 0.00 1.34; H2 0.53 1.44 2.43; H3 0.28 -0.83 1.78; Cl4 1.33 2.49 2.57; Si(s) -1.63 -0.53 -0.09; Si(s) 1.07 0.38 -0.08; Co(s) 1.62 2.66 0.09"}}, "run_times": ["a search for a fragment's poses with the learned potential PET-MAD (93 atoms): 227 s on 16 vCPUs (AMD EPYC).", "a search for a step's saddles with the learned potential PET-MAD (94 atoms): 2,344 s on 16 vCPUs (Intel Xeon).", "rev-vdW-DF2 search for a saddle and its ends in our DFT code, with the learned potential PET-MAD choosing the steps, 2 runs (94 atoms): 1,164 to 1,317 s each on 16 vCPUs (Intel Xeon).", "rev-vdW-DF2 relaxation of a slab in our DFT code (90 atoms): 25 s on 16 vCPUs (AMD EPYC).", "rev-vdW-DF2 single point on a slab in our DFT code, with a search for lower electronic states, 3 runs (90 to 94 atoms): 59 to 470 s each on 16 vCPUs (AMD EPYC, Intel Xeon).", "r²SCAN+rVV10 single point on a slab in our DFT code, with a search for lower electronic states, 2 runs (90 to 94 atoms): 132 to 140 s each on 16 vCPUs (AMD EPYC).", "optB88-vdW single point on a slab in our DFT code, with a search for lower electronic states, 2 runs (90 to 94 atoms): 78 to 154 s each on 16 vCPUs (AMD EPYC, Intel Xeon).", "RPBE single point on a slab in our DFT code, with a search for lower electronic states, 2 runs (90 to 94 atoms): 38 to 240 s each on 16 vCPUs (AMD EPYC, Intel Xeon).", "searches for saddles and their ends with a learned potential, and not DFT (94 atoms): 15 s on one shared H100.", "rev-vdW-DF2 force constants of an adsorbate by finite differences in our DFT code (94 atoms): 544 s on 16 vCPUs (AMD EPYC)."]}